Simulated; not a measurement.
{"formula": "C8H5F", "space_group": "P2_1/c", "property": "effective masses", "method": {"name": "r²SCAN+rVV10 without spin–orbit coupling or phonons, as the bare bands' conductivity masses, averaged over each edge's carriers at 300 K", "program": "The DFT code and BoltzTraP2 26.3.1"}, "notes": ["A carrier's mass is the harmonic mean over directions.", "The distance to the next band is the least at one k-point, among the states within 0.1 eV of the edge.", "A density-of-states mass gives the effective density of states at 300 K, and can lie under the conductivity mass where a band isn't parabolic.", "Coordinates of k are in the reciprocal axes of the conventional cell.", "The remaining notes are on the crystal's structure and ground state.", "In a crystal of molecules, the gap in r²SCAN+rVV10 was typically 35 to 45% narrower than by G₀W₀ in our tests."], "values": {"electron_mass_mₑ": 3.9, "electron_masses_by_direction_mₑ": {"at 20° from [10−1]": 2.3, "along b": 4.7, "at 13° from [101]": 8.1}, "electron_density_of_states_mass_mₑ": 4.4, "effective_density_of_conduction_states_at_300_K_per_cm3": 2.3e+20, "conduction_bottom_at": "Γ", "distance_to_the_next_conduction_band_eV": 0.0, "hole_mass_mₑ": 5.7, "hole_masses_by_direction_mₑ": {"at 10° from [101]": 4.2, "along b": 5.0, "at 23° from [10−1]": 12}, "hole_density_of_states_mass_mₑ": 4.8, "effective_density_of_valence_states_at_300_K_per_cm3": 2.6e+20, "valence_top_at": "zone-boundary point k = (0.5, 0, 0)", "distance_to_the_next_valence_band_eV": 0.0}, "structure": {"cell": {"a": 7.047, "b": 6.509, "c": 12.879, "beta": 100.94}, "sites": [["C", "4e", 0.0057, 0.1445, 0.1646], ["C", "4e", 0.1221, 0.2278, 0.6501], ["C", "4e", 0.201, 0.6224, 0.1029], ["C", "4e", 0.26, 0.0781, 0.634], ["C", "4e", 0.3355, 0.7313, 0.5873], ["C", "4e", 0.4076, 0.0166, 0.366], ["C", "4e", 0.457, 0.1291, 0.6491], ["C", "4e", 0.4722, 0.2118, 0.3967], ["H", "4e", 0.0492, 0.6626, 0.0905], ["H", "4e", 0.0954, 0.5297, 0.323], ["H", "4e", 0.2554, 0.521, 0.8551], ["H", "4e", 0.292, 0.5765, 0.5629], ["H", "4e", 0.503, 0.216, 0.1723], ["F", "4e", 0.3406, 0.1455, 0.9121]], "relaxed_in": "r²SCAN+rVV10", "starting_structure": "a measured one from the Crystallography Open Database"}, "ground_state": {"method": "r²SCAN+rVV10", "program": "dft", "energy_above_hull_meV_per_atom": 350, "magnetic_order": "none"}, "notes_on_the_results": {"notes": ["The remaining notes are on the crystal's structure and ground state.", "Its volume ends 5% smaller than in the measured structure from which it began. The calculation leaves out thermal and zero-point expansion."], "on_the_method": {"known_error": "We have no test on crystals of molecules or on bands as narrow as its electrons' and holes', whose masses depend strongly on the functional, and whose real carriers often hop as small polarons."}}, "run_times": {"this_property": ["r²SCAN+rVV10 single point with band energies, 6 runs (56 atoms, 18 k-points): from 15 s (bands at 33 k-points) to 69 s (bands at 320 k-points) on 16 vCPUs (Intel Xeon), summing to 4.0 min.", "BoltzTraP2, band interpolation and Boltzmann transport (56 atoms, 10 bands, 490 irreducible k-points): 12 s on 4 vCPUs (Intel Xeon).", "Together these used 66 vCPU-minutes."]}}